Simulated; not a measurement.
{"material": "amorphous Co₈₄Y₁₆", "nominal_atomic_percent": {"Co": 84.0, "Y": 16.0}, "how_its_cells_were_made": "The learned potential PET-OMat-S 1.0 cooled 4 melts of about 100 atoms (starting temperature 1800 to 1900 K) at 14 to 15 K/ps, with its pressure corrected to DFT's, to 45% of their starting temperature, and then to 300 K in a few ps. VASP, in r²SCAN at one k-point, with collinear spin from a ferromagnetic start, then relaxed each glass's atoms and volume at 0 K. So fast a quench leaves more disorder than a real glass has, and the composition may really crystallise or unmix.", "cell": "Number 3 of 4. One cell's values scatter about the glass's.", "atoms_in_the_cell": {"Co": 84, "Y": 16}, "structure": {"method": "A learned potential's quench, relaxed in r²SCAN by VASP.", "cubic_cell_side_angstrom": 11.146, "positions_angstrom": {"Co": [[2.78, 3.63, 2.59], [8.97, 1.77, 7.96], [6.3, 2.94, 7.26], [1.57, 10.84, 9.33], [0.34, 9.43, 7.9], [7.17, 8.67, 6.0], [10.59, 3.54, 0.69], [0.4, 2.25, 2.48], [5.74, 4.61, 5.18], [9.46, 8.69, 9.02], [9.12, 2.11, 10.52], [7.34, 7.61, 1.47], [7.29, 8.73, 8.31], [2.22, 8.05, 0.56], [3.47, 3.78, 4.84], [5.1, 8.43, 7.45], [10.55, 8.46, 3.81], [0.23, 0.61, 7.25], [3.74, 10.39, 7.4], [9.51, 0.09, 0.71], [6.73, 9.05, 3.69], [9.39, 0.84, 5.82], [4.41, 1.94, 3.2], [4.08, 3.63, 7.06], [2.58, 1.36, 1.64], [2.29, 1.82, 4.02], [5.81, 6.08, 1.9], [0.86, 4.93, 2.13], [2.29, 5.73, 3.91], [0.43, 6.1, 0.17], [3.99, 5.98, 6.18], [7.27, 0.85, 0.41], [9.09, 9.06, 2.13], [1.78, 3.29, 0.42], [4.71, 1.81, 8.57], [9.97, 0.28, 3.29], [1.87, 2.48, 6.26], [9.78, 2.59, 4.2], [5.44, 4.02, 2.88], [9.94, 4.94, 10.1], [2.13, 11.07, 5.85], [10.65, 2.85, 6.41], [8.71, 9.85, 4.68], [5.36, 7.54, 5.15], [10.41, 0.16, 9.43], [4.72, 9.76, 5.38], [2.65, 1.22, 7.98], [1.25, 7.29, 2.43], [3.48, 11.01, 3.87], [7.99, 9.33, 10.92], [8.64, 6.47, 8.98], [9.64, 4.73, 7.61], [4.57, 0.08, 1.54], [9.04, 7.15, 11.08], [1.74, 5.35, 9.59], [6.41, 9.76, 1.35], [7.71, 3.67, 3.71], [8.16, 3.14, 6.02], [8.98, 2.08, 1.95], [6.6, 1.93, 2.37], [2.79, 1.33, 10.41], [6.89, 1.88, 9.44], [8.14, 11.0, 9.43], [10.09, 6.69, 1.95], [3.97, 5.56, 8.46], [7.85, 1.27, 4.26], [0.78, 3.78, 4.31], [3.14, 3.52, 9.34], [9.25, 10.34, 7.38], [10.97, 10.1, 5.52], [5.61, 4.13, 9.22], [5.95, 2.41, 4.87], [9.88, 4.39, 2.81], [4.1, 1.37, 5.82], [9.75, 4.76, 5.27], [5.77, 0.01, 3.74], [7.85, 10.98, 2.5], [11.09, 6.22, 4.14], [0.35, 1.18, 4.86], [0.52, 0.96, 0.26], [4.5, 5.97, 3.77], [11.05, 6.86, 9.05], [2.71, 10.29, 0.23], [8.01, 3.85, 8.96]], "Y": [[7.79, 4.47, 0.73], [6.64, 0.19, 6.78], [4.21, 8.5, 2.39], [7.92, 6.5, 3.86], [1.19, 10.33, 2.7], [9.84, 7.59, 6.49], [6.76, 5.85, 7.18], [4.89, 2.67, 0.33], [3.36, 5.61, 0.68], [5.17, 10.51, 9.92], [1.34, 5.19, 6.78], [11.06, 9.04, 11.1], [6.0, 7.1, 10.23], [2.62, 8.03, 8.92], [0.36, 2.8, 9.09], [2.24, 8.28, 5.36]]}}, "density": {"method": "The volume that VASP's r²SCAN gave after the learned potential's quench.", "known_error": "Against 31 measured amorphous metals it was 3% high on average, and its root-mean-square error in a change was 9%.", "g_per_cm3": 7.64}}